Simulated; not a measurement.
{"formula": "TiNbNi", "space_group": "Ima2", "property": "optical response and colour of a metal", "method": {"name": "r²SCAN", "program": "dft", "known_error": "In our tests on 21 metals, its reflectance near 633 nm missed the measured one by 4 percentage points in the median, but by 19 to 28 in copper, TiN and AuAl₂, and in an earlier test by 38 in VN."}, "notes": ["The spectrum is that of independent particles, without local fields or spin–orbit coupling. The free electrons' damping isn't calculated, but taken as 0.1 eV. The transitions between bands are smeared by 0.1 eV, and their lifetimes, which would smooth peaks and dips, are left out.", "A reflectance is a flat surface's at normal incidence, and the colour is that of its mirror reflection in daylight. They and ε are means over polarisations. The film is free-standing and has that mean ε, and the sunlight is AM1.5G. The sphere is far smaller than the wavelength, and a value for a range is a mean over photon energy. The dip is the lowest clear local minimum from 390 to 750 nm, and its place is only rough.", "The lowest plasmon is taken as the first energy at which ε₁ rises through zero with an ε₂ under 2, or under 5 if that zero is sharp. The strongest peak of energy loss can lie far higher. Over 8 eV ε₁ often grazes zero, so the plasmon can be many eV wide, and another zero could have counted. Its energy hasn't been tested against measurement."], "values": {"unscreened_plasma_energy_of_free_electrons_eV": 3.13, "least_unscreened_plasma_energy_over_polarisations_eV": 3.07, "polarisation_of_plasmon_and_onset": "none, as they are those of the mean ε", "lowest_plasmon_eV": 10.11, "interband_onset_eV": null, "reflectance_percent": {"450 nm": 55, "550 nm": 60, "633 nm": 66, "650 nm": 66}, "permittivity_at_633_nm": {"ε1": -10, "ε2": 26}, "dip_in_reflectance": {"wavelength_nm": 390, "reflectance_percent": 53}, "interband_ε2": {"0.5 eV": 120, "0.75 eV": 82, "1 eV": 62, "1.25 eV": 44, "1.5 eV": 38, "2 eV": 24, "3 eV": 17, "5 eV": 9.4}, "plasmonic_quality_−ε1/ε2_at_633_nm": 0.4, "colour_CIELAB": {"L*": 82, "a*": 2, "b*": 5, "C*": 5}, "sunlight_absorbed_by_an_opaque_piece_percent": 34, "daylight_through_a_10_nm_film_percent": 20, "width_of_hyperbolic_range_eV": 0.0, "absorption_of_a_small_sphere_in_water_um2_per_um3": {"400 to 700 nm": 13, "700 to 1350 nm": 3.4}, "mean_interband_ε2_from_800_to_2500_nm": 65}, "structure": {"cell": {"a": 4.856, "b": 6.092, "c": 6.106}, "sites": [["Ti", "4b", 0.25, 0.1598, 0], ["Nb", "4b", 0.25, 0.6557, 0.1836], ["Ni", "4a", 0, 0, 0.3377]], "relaxed_in": "r²SCAN", "starting_structure": "a calculated one from the Alexandria database"}, "ground_state": {"method": "r²SCAN", "program": "dft", "energy_above_hull_meV_per_atom": 36, "magnetic_order": "none"}, "notes_on_the_results": {"notes": ["The free electrons' plasma energy is 3.13 eV (3.1 along a, 3.1 along b and 3.2 along c). With the transitions between bands, the lowest plasmon lies at 10.11 eV, where the mean ε₁ rises through zero and ε₂, with the free electrons' part, is 1.8.", "The mean ε₂ of the transitions between bands is already over 1 at 0.3 eV, the lowest energy that is looked at, so no onset is given. A clear window, in which it stays under 1 just above the plasmon, is looked for only where the plasmon lies under 5 eV.", "At 633 nm, depending on the polarisation, it reflects 70% along a, 64% along b and 64% along c, a contrast of 6 points.", "The absorption of a small sphere of it in water has no strong, clear peak between 0.5 and 5 eV, but rises to 54 μm² per μm³ by 5 eV. The sphere's plasmon needs ε₁ near −3.5 and a small ε₂.", "The remaining notes are on the crystal's structure and ground state.", "Another structure of this formula, one from Alexandria in space group Fmmm, lies 14 meV per atom below the crystal."]}, "run_times": {"this_property": ["r²SCAN single point with independent-particle optics (6 atoms, 9×9×9 k-mesh, 103 bands, k·p interpolation between the k-points): 2.1 min on 4 vCPUs (AMD EPYC)."]}}